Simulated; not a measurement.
{"material": "amorphous SiO₂/largely crystalline HfO₂ with an oxide layer of 50% Eu and 50% Lu, at 10.9×10¹⁴ cations/cm²", "family": "thinner and thicker dipole layers between amorphous silica and largely crystalline hafnia", "design": {"dopant": "Eu", "codopant": "Lu", "share": 50, "cations": 12}, "added_cations_1e14_per_cm2": {"Eu": 5.44, "Lu": 5.44}, "method": "Learned potentials made this structure. NEP89 quenched the two films, and PET-MAD relaxed them, and then, with every mass set to 25 u, melted the middle of the stack at 5000 K, held it at 3200 K for 4.5 ps, cooled it to 1400 K in 9 ps and then to 100 K, and relaxed it. r²SCAN in VASP at 420 eV (PAW, Γ point, dipole correction) then relaxed it for up to 12 steps, towards 0.12 eV/Å. Atoms tagged 0 stayed where the potentials put them, and those tagged 2 moved as one body. A threshold shift is the vacuum step of a blank, which is the same stack with a layer of HfO₂, less this stack's. The learned potential is poor for open 4f shells, so it melted Y in place of Eu, and only the DFT relaxation tells the two apart. There Eu is trivalent, with its 4f electrons held in the core, so their levels are left out of the gap. Our DFT code has no PAW file of Eu, Gd or Yb with 4f in the core, so VASP calculated these cells. The undoped ones are our DFT code's. The blank's layer has as many cations as this one. What HSE06 adds to the blank is taken from a blank with eight. No cell was tested for whether bonds still join the silica to the hafnia.", "check_against_measurements": {"summary": "At these doses this method failed its check, on La, Al and Y. With 4 cations their shifts from the blank were 0.165 V off (root mean square), where predicting no shift gives 0.166, and with 12 they were 0.37 V off, against 0.29. From the stack with no layer, which wasn't the check's zero, they were 0.05 and 0.20 V off. At both doses the three came out in the measured order, and differences between them were 0.04 and 0.31 V off, against 0.26 and 0.47 for predicting none. The measured values were interpolated or scaled from other doses. The other elements, and the gap, thickness and energy, are unchecked.", "properties": {}}, "limits": "There is no silicon channel, gate metal or fixed charge, and the layer was put at the interface by hand. The potentials have no explicit long-range electrostatics. PET-MAD's energies favour large dipoles more than r²SCAN's do, so it probably exaggerates differences between layers. The slab's free faces can set its gap. The melt's height is fixed by an assumed volume for each oxide, which the added thickness mostly repeats.", "zero_of_the_shifts": "The blank only adds HfO₂ to HfO₂, which should shift nothing, yet its vacuum step lies 0.41 ± 0.05 V from that of the stack with no layer, for an unknown cause. So the zero of these shifts is unsure by about that much, and those from the blank were mostly more negative than the measured ones.", "cells": 128, "threshold_shift_V": {"mean": -0.545, "standard_error": 0.083}, "added_thickness_angstrom": {"mean": 3.86, "standard_error": 0.02}, "slab_gap_r2SCAN_plus_HSE06_opening_eV": {"mean": 4.857, "standard_error": 0.044}, "energy_per_cation_from_crystalline_oxide_eV": {"mean": 0.053, "standard_error": 0.022}, "single_cells_shifts_V": [0.31, -0.55, -0.35, 0.46, -1.25, -0.51, 0.5, 0.11, 0.14, -0.65, -0.01, -0.02, -0.16, -0.45, -0.72, -2.16, -1.15, -1.26, -1.53, 0.11, -0.53, -1.1, 1.34, 0.06, -0.67, -0.41, -0.84, 0.5, -1.66, -0.77, -1.06, 0.89, -0.11, -0.79, 0.54, -0.6, -2.0, -1.73, 1.02, -1.28, -0.93, -1.83, -0.94, -1.29, -0.17, 1.31, -0.42, -0.31, -0.06, 1.73, -0.53, -1.11, 0.05, -0.71, -0.19, 0.15, 0.52, -1.02, -0.21, 0.13, -0.88, 0.07, -0.66, -0.18, -1.23, -1.2, -0.76, -1.03, 0.66, -1.64, -1.35, 0.1, -3.08, 0.35, -0.76, -2.08, -1.37, -2.79, -3.29, -1.03, 0.93, 0.91, 0.76, -0.46, -1.61, 0.02, 0.47, -1.84, -0.23, -1.68, 0.0, -0.24, -0.56, -0.2, -2.89, -1.09, -0.82, -0.99, -0.48, 0.59, -0.77, -0.54, -0.34, -0.36, -1.78, -0.41, 0.33, 1.02, -0.01, -1.74, -0.81, -0.0, -0.7, -2.27, 0.32, -1.13, 0.18, -0.86, 0.89, -1.59, 1.08, 0.06, 0.85, -1.0, -0.57, -2.02, -1.04, -0.77], "report": "Means over 128 cells, each ± its standard error. Learned potentials melted, quenched and relaxed them, and r²SCAN relaxed their middles further.\nThreshold shift from the blank: −0.54 ± 0.08 V. Single cells scatter by 0.94 V, with quartiles of −1.10, −0.54 and +0.06 V.\nThat is a dipole of −0.13 ± 0.02 D for each added cation, counted positive where the hafnia's side is positive.\nFrom the stack with no layer, the shift would be −0.13 ± 0.08 V. At this dose that zero came nearer the measurements, on the three elements that were compared.\nFormal ionic charges on the same atoms, with no electronic screening, would give −0.46 ± 0.38 V from the blank.\nNo measured shift was compared for Eu.\nNo measured shift was compared for Lu.\nEu: effective coordination number 5.4, with Eu–O bonds of 2.31 Å. Of its oxygens, 43% also bind Si and 48% Hf. Its depths have a standard deviation of 2.4 Å.\nLu: effective coordination number 5.1, with Lu–O bonds of 2.18 Å. Of its oxygens, 43% also bind Si and 47% Hf. Its depths have a standard deviation of 2.4 Å.\nAgainst the stack with no layer, Si–O–Si bridges change by −4.2 ± 0.2 a cell, and oxygens on just one Si by +8.4 ± 0.5. Against the blank, whose HfO₂ itself opens about two bridges, they change by −1.8 ± 0.3 and +3.6 ± 0.5.\nThickness added to the stack with no layer: +3.86 ± 0.02 Å. The melt was held 4.01 Å taller, by an assumed 36.9 Å³ for each added cation with its oxygen, so this thickness mostly repeats an input.\nGap of the whole slab: 4.86 ± 0.04 eV, against 5.10 in the blank. It is r²SCAN's mean of 3.79 eV, plus the 1.06 eV that HSE06 adds in 4 of the cells.\nIn r²SCAN the highest filled state lies 91% on O, with 22% in the two unmelted outer layers. In r²SCAN the lowest empty state lies 54% on Hf, 23% on O, 12% on Eu, 6% on Si, 5% on Lu, with 59% in the two unmelted outer layers. A state's shares are of its weight inside VASP's PAW spheres, and another division would give other shares.\nEnergy to take in a cation from Eu₂O₃ (space group 206, relaxed in r²SCAN in VASP) and Lu₂O₃ (space group 206, relaxed in r²SCAN in VASP): +0.05 ± 0.02 eV. It includes what the fast quench leaves in the glass.\nThe learned potential is poor for open 4f shells, so it melted Y in place of Eu, and only the DFT relaxation tells the two apart. The undoped ones are our DFT code's.\nThe blank's layer has as many cations as this one. What HSE06 adds to the blank is taken from a blank with eight. No cell was tested for whether bonds still join the silica to the hafnia.\nr²SCAN's root mean square force on the melted atoms was 0.42 eV/Å before it relaxed them. The largest force left in a cell has a median of 0.29 eV/Å, and is at most 1.19.", "run_times": ["melt and quench of 2 cells with the learned potential PET-MAD, 64 runs (174 atoms): 2,977 to 5,186 s each on 4 vCPUs (AMD EPYC, Intel Xeon).", "r²SCAN relaxation in VASP, 128 runs (174 atoms): 2,202 to 7,858 s each on 16 vCPUs (AMD EPYC, Intel Xeon).", "HSE06 single point in VASP, 4 runs (174 atoms): 1,638 to 2,605 s each on 16 vCPUs (AMD EPYC, Intel Xeon)."]}